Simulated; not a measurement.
{"formula": "Sr4CuMn2O9", "space_group": "P1", "property": "orbital make-up of the electronic states", "method": {"name": "r²SCAN+U (U = 3 eV on Cu and 1.7 eV on Mn), with Löwdin's projections of the states", "program": "our DFT code", "known_error": "In our tests on eleven compounds of Cr to Ni, VASP's U, which acts on other orbitals than our DFT code's, gave the d states 1 to 9 points more of the valence edge, in one made the lowest empty state another band's, and moved the d states' centre up by up to 0.4 eV and the anion's p down by up to 0.6 in the five where those were compared, while another choice of orbitals often changes a share by 10 to 60% of itself."}, "notes": ["Our DFT code projects the states on free atoms' orbitals, made orthogonal by Löwdin's method, and our own script averages over energy, so counts and shares are approximate.", "A shell's centre is the mean energy of the middle 80% of its filled states, over all its element's atoms, and its marks are the means around their 10% and 90% points. Its count includes its share of the bonds, so a formally empty shell has one too.", "What a shell has below the lowest energy that is counted, as in the 2s bands of N, O and F, is left out, so its count can be short.", "Energies are from the valence-band top, and states are counted down to −12 eV. A shell may have gaps between its marks, so its centre is a mean and needn't be a level. Weight in a distant band can pull a mark far out, and the centre too.", "The U lowers the filled states of the shell that it acts on and raises the empty ones, so these figures depend on its size.", "The shares of the highest filled and the lowest empty state are means over any states that are degenerate with them. Those within 0.3 eV can differ, since a flatter band nearby can outweigh that state.", "The rest of the states lies in shells that aren't named, such as most elements' outer s, or in no orbital, as between the atoms. Most metals' empty p shells aren't projected on, so their neighbours' counts and shares take in part of that weight.", "The empty d shell of Sr is projected on for the shares, and not for the counts.", "The d shell of Sr is wide enough to take in part of the neighbours' states, so its weight in the filled states can be too high.", "The remaining notes are on the crystal's structure and ground state.", "In our tests on ten oxides and oxychlorides of divalent Cu, the gap in r²SCAN with a U missed measured ones by 0.4 eV on average, and was from 1.0 too narrow to 0.4 too wide.", "r²SCAN+U can choose the wrong magnetic order, or give one to a crystal that really has none.", "Where Cu is beyond divalent, the gap and the moments can be false: r²SCAN with a U gave both to LaCuO₃, whose films are paramagnetic metals (Wang et al., arXiv:2504.07369, 2025)."], "caution": "The crystal's structure or ground state is in some doubt; see the notes after the results.", "values": {"filled_shells": {"Cu 3d": {"electrons_per_atom": 9.2, "centre_eV": -3.65, "lower_mark_eV": -5.4, "upper_mark_eV": -1.7}, "Mn 3d": {"electrons_per_atom": 4.8, "centre_eV": -3.88, "lower_mark_eV": -5.6, "upper_mark_eV": -1.2}, "O 2p": {"electrons_per_atom": 5.1, "centre_eV": -2.4, "lower_mark_eV": -4.7, "upper_mark_eV": -0.7}}, "shares_within_0.3_eV_of_the_valence_band_top_percent": {"O 2p": 75, "Cu 3d": 17, "Sr 4d": 3, "Mn 3d": 2, "the rest": 3}, "shares_within_0.3_eV_of_the_conduction_band_bottom_percent": {"Cu 3d": 55, "O 2p": 34, "Mn 3d": 3, "Sr 4d": 3, "the rest": 4}, "shares_of_the_highest_filled_state_percent": {"O 2p": 77, "Cu 3d": 17, "Sr 4d": 2, "Mn 3d": 1, "the rest": 2}, "shares_of_the_lowest_empty_state_percent": {"Cu 3d": 55, "O 2p": 33, "Mn 3d": 4, "Sr 4d": 4, "the rest": 4}, "other_spins_edge_below_the_valence_band_top_eV": 0.37, "other_spins_edge_above_the_conduction_band_bottom_eV": 0.62, "top_and_bottom_have_opposite_spins": true}, "structure": {"cell": {"a": 7.812, "b": 9.593, "c": 9.596, "alpha": 60.22, "beta": 89.84, "gamma": 89.97}, "sites": [["Sr", "1a", 0, 0, 0], ["Sr", "1a", 0, 0.3545, 0.2871], ["Sr", "1a", 0.2439, 0.0282, 0.3115], ["Sr", "1a", 0.2489, 0.3064, 0.6658], ["Sr", "1a", 0.2542, 0.6618, 0.957], ["Sr", "1a", 0.4998, 0.9718, 0.9714], ["Sr", "1a", 0.5022, 0.3354, 0.3332], ["Sr", "1a", 0.5032, 0.6849, 0.6261], ["Sr", "1a", 0.7468, 0.6632, 0.9832], ["Sr", "1a", 0.7487, 0.3403, 0.6341], ["Sr", "1a", 0.7525, 0.9949, 0.3105], ["Sr", "1a", 0.992, 0.6376, 0.6453], ["Cu", "1a", 0.0089, 0.9442, 0.6941], ["Cu", "1a", 0.2492, 0.6678, 0.3649], ["Cu", "1a", 0.4897, 0.279, 0.0303], ["Mn", "1a", 0.155, 0.3368, 0.9677], ["Mn", "1a", 0.3447, 0.0047, 0.6365], ["Mn", "1a", 0.5859, 0.6695, 0.3027], ["Mn", "1a", 0.6755, 0.0096, 0.6326], ["Mn", "1a", 0.8241, 0.3371, 0.968], ["Mn", "1a", 0.9132, 0.6702, 0.2993], ["O", "1a", 0.0276, 0.6771, 0.1281], ["O", "1a", 0.0573, 0.5103, 0.4562], ["O", "1a", 0.0573, 0.8225, 0.3109], ["O", "1a", 0.2002, 0.8538, 0.6257], ["O", "1a", 0.2029, 0.9853, 0.8054], ["O", "1a", 0.224, 0.1778, 0.4809], ["O", "1a", 0.274, 0.4928, 0.7952], ["O", "1a", 0.2979, 0.1682, 0.9873], ["O", "1a", 0.2982, 0.3483, 0.1196], ["O", "1a", 0.4386, 0.8262, 0.3018], ["O", "1a", 0.4442, 0.5149, 0.4674], ["O", "1a", 0.4705, 0.6594, 0.1403], ["O", "1a", 0.5072, 0.0123, 0.4785], ["O", "1a", 0.5073, 0.1465, 0.6603], ["O", "1a", 0.5092, 0.8397, 0.7846], ["O", "1a", 0.6797, 0.35, 0.1147], ["O", "1a", 0.6807, 0.1748, 0.9832], ["O", "1a", 0.7135, 0.4942, 0.797], ["O", "1a", 0.7482, 0.8251, 0.1561], ["O", "1a", 0.7491, 0.6725, 0.4548], ["O", "1a", 0.7511, 0.5174, 0.3093], ["O", "1a", 0.7852, 0.181, 0.4755], ["O", "1a", 0.8175, 0.9958, 0.7947], ["O", "1a", 0.8208, 0.8634, 0.6185], ["O", "1a", 0.9903, 0.1848, 0.137], ["O", "1a", 0.9917, 0.311, 0.8284], ["O", "1a", 0.9924, 0.4911, 0.9624]], "relaxed_in": "r²SCAN+U (U = 3 eV on Cu and 1.7 eV on Mn)", "starting_structure": "a calculated one from the Materials Project"}, "ground_state": {"method": "r²SCAN+U", "program": "our DFT code", "energy_above_hull_meV_per_atom": 0, "magnetic_order": "ferrimagnetic", "kind_of_order_is_decided_in_this_method": false}, "notes_on_the_results": {"notes": ["The remaining notes are on the crystal's structure and ground state.", "The magnetic order is undecided, since the lowest states are too close to rank with confidence.", "The gap depends on the order: in r²SCAN+U and on the same k-points, another state, with opposed spins and no net moment, has a gap that is 0.08 eV wider.", "The electrons with a U may settle in several states, and this is the lowest that a search found in this cell."]}, "run_times": {"this_property": ["Our DFT code, r²SCAN+U single point with density of states, 2 runs (48 atoms, 36 k-points, 7×7×7 k-mesh for the density of states, spin-polarised): 31 to 48 min each on 16 vCPUs (Intel Xeon).", "Of these, the runs added for the analysis of the shells (methods run: r²SCAN+U) used 13 vCPU-hours.", "Of these, the runs added for the analysis of the band edges (methods run: r²SCAN+U) used 8.3 vCPU-hours.", "A calculation may also rest on runs that weren't added for it."]}}